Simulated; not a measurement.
{"material": "amorphous Zr₀.₉Ti₀.₁O₂ on Si", "family": "amorphous insulators on silicon, germanium and other cubic channels", "design": {"channel": "Si", "host": "Zr", "guest": "Ti", "share": 0.1, "nitrogen": 0}, "what": "one periodic stack of amorphous Zr₀.₉Ti₀.₁O₂ and Si(001), with two interfaces", "formula": "Ti4Zr33O90Si88", "method": "A stack is periodic, with two abrupt interfaces on Si(001), and has no native oxide, interlayer, hydrogen or fixed charge. The insulator has just enough extra anions to take the electrons of the faces' cut bonds. The insulator was melted and quenched between the faces by the learned potential PET-MAD, with every mass set to 25 u, under restraints that keep the channel whole, its back bonds free of anions, the anions apart and the film unpolarised. Then r²SCAN relaxed it for up to about eight steps at one k-point, with the channel's inner planes held, and lined up the two sides by the potentials at their atoms. The insulator's edges are medians over 6 cells of the glass alone, which PET-MAD quenched and r²SCAN relaxed. They are from PBE0 with 1/ε∞ of exact exchange, in one snapshot of PET-MAD's zero-point and 300 K vibrations. The channel's edges are HSE06's at r²SCAN's lattice, with the valence edge raised as spin–orbit coupling raises r²SCAN's. The code is our DFT code, but for the channel's lattice and spin–orbit shift and the glass's ε∞, which are VASP's.", "check_against_measurements": {"summary": "This method failed its check, against internal photoemission from one group on 12 channels and photoemission from seven groups on silicon. Between channels, a change in the insulator's conduction edge over the channel's valence edge was 0.68 eV off (root mean square), where 0.5 was allowed and predicting no change gives 0.70. A change of insulator was 0.69 eV off for electrons, against 0.64, and 0.87 for holes, against 0.92. Without silica, both were about twice as far off as predicting no change. Against internal photoemission, the conduction edges of insulators other than silica lay 0.5 eV too low on silicon, on average, and 0.5 eV too high on germanium. Barriers for holes were 0.7 eV too high on average, and Al₂O₃'s and HfO₂'s on silicon 0.9 to 2.3 eV too high. Nine of the alloy channels weren't compared, SiGe among them. The channel's gap, which the barrier for electrons subtracts, is unchecked, as are the density, the permittivity and the bonds.", "properties": {}}, "caveats": ["The potential feels no long-range field, and it sets where the ions near the interface end up, and so the interface's dipole. Melting eight pairs again in r²SCAN moved their mean barriers by up to 0.7 eV, and the standard errors leave that out.", "A stack has a gap if r²SCAN gives it over 0.3 eV at its one k-point. The others are averaged in, and the mean is unsound if they are the majority.", "By our own rule, a cell is partly crystallised if its cations' strongest Bragg peak is over half a perfect crystal's. Glassy ones have 0.15 to 0.4 of it, and some lie between.", "The hybrid's gaps of these glasses can miss those of real films by about 2 eV either way. Silica's is 9.9 eV against a measured 8.9 (Afanas'ev and Stesmans, 2000)."], "why_null": "On silicon, melts by this potential put the conduction edges of Al₂O₃, AlN and ZrO₂ 0.9 to 1.7 eV below those from internal photoemission, so such melts' barriers are left null where the cations are mostly Al or mostly Zr.", "against_photoemission": "This very pair wasn't compared. In the check's ZrO₂ on Si, the insulator's conduction edge over the channel's valence edge is 0.57 eV below the median of 3 series of measurements (whose values span 1.0 eV), and the barrier for holes is 0.30 eV above the median of 3 series of measurements (whose values span 0.6 eV). This design may miss by another amount.", "this_stack": {"electron_barrier_ev": null, "hole_barrier_ev": null, "r2scan_gap_at_one_k_point_ev": 0.778}, "mean_of_all_stacks": {"electron_barrier_ev": null, "hole_barrier_ev": null, "percent_with_a_gap": 100.0}, "partly_crystallised": false, "strongest_bragg_peak_of_the_cations": 0.414, "mean_atom_of_the_channel_faces": {"bonds_to_insulator_anions": 2.0, "bonds_to_insulator_cations": 0.0, "bonds_along_the_face": 0.0, "share_with_under_four_bonds": 0.0}, "largest_force_left_ev_angstrom": 0.108, "quench_ps": 13.8, "structure_from_learned_potential": {"lattice_angstrom": [[10.88, 0.0, 0.0], [0.0, 10.88, 0.0], [0.0, 0.0, 29.957]], "sites_fractional": [["Si", 0.0274, 0.0183, 0.4516], ["Si", 0.2271, 0.241, 0.4531], ["Si", 0.9805, 0.5128, 0.4572], ["Si", 0.3063, 0.7947, 0.4558], ["Si", 0.4998, 0.0073, 0.4406], ["Si", 0.7075, 0.2075, 0.4585], ["Si", 0.5258, 0.5274, 0.4529], ["Si", 0.7343, 0.7442, 0.4577], ["Si", 0.1112, 0.383, 0.4116], ["Si", 0.3656, 0.1369, 0.4045], ["Si", 0.1401, 0.8758, 0.4106], ["Si", 0.3814, 0.6336, 0.4092], ["Si", 0.6283, 0.3718, 0.4122], ["Si", 0.8703, 0.1233, 0.4117], ["Si", 0.6315, 0.8738, 0.4053], ["Si", 0.8703, 0.6354, 0.4088], ["Si", 0.9959, 0.2511, 0.3649], ["Si", 0.2501, 0.0015, 0.3614], ["Si", 0.0041, 0.7546, 0.365], ["Si", 0.2484, 0.5018, 0.3661], ["Si", 0.5013, 0.2575, 0.363], ["Si", 0.7555, 0.001, 0.3625], ["Si", 0.5035, 0.7504, 0.3615], ["Si", 0.7506, 0.5001, 0.3647], ["Si", 0.125, 0.125, 0.3178], ["Si", 0.375, 0.375, 0.3178], ["Si", 0.125, 0.625, 0.3178], ["Si", 0.375, 0.875, 0.3178], ["Si", 0.625, 0.125, 0.3178], ["Si", 0.875, 0.375, 0.3178], ["Si", 0.625, 0.625, 0.3178], ["Si", 0.875, 0.875, 0.3178], ["Si", 0.0, 0.0, 0.2724], ["Si", 0.25, 0.25, 0.2724], ["Si", 0.0, 0.5, 0.2724], ["Si", 0.25, 0.75, 0.2724], ["Si", 0.5, 0.0, 0.2724], ["Si", 0.75, 0.25, 0.2724], ["Si", 0.5, 0.5, 0.2724], ["Si", 0.75, 0.75, 0.2724], ["Si", 0.125, 0.375, 0.227], ["Si", 0.375, 0.125, 0.227], ["Si", 0.125, 0.875, 0.227], ["Si", 0.375, 0.625, 0.227], ["Si", 0.625, 0.375, 0.227], ["Si", 0.875, 0.125, 0.227], ["Si", 0.625, 0.875, 0.227], ["Si", 0.875, 0.625, 0.227], ["Si", 0.0, 0.25, 0.1816], ["Si", 0.25, 0.0, 0.1816], ["Si", 0.0, 0.75, 0.1816], ["Si", 0.25, 0.5, 0.1816], ["Si", 0.5, 0.25, 0.1816], ["Si", 0.75, 0.0, 0.1816], ["Si", 0.5, 0.75, 0.1816], ["Si", 0.75, 0.5, 0.1816], ["Si", 0.125, 0.125, 0.1362], ["Si", 0.375, 0.375, 0.1362], ["Si", 0.125, 0.625, 0.1362], ["Si", 0.375, 0.875, 0.1362], ["Si", 0.625, 0.125, 0.1362], ["Si", 0.875, 0.375, 0.1362], ["Si", 0.625, 0.625, 0.1362], ["Si", 0.875, 0.875, 0.1362], ["Si", 0.0032, 0.9994, 0.0882], ["Si", 0.2517, 0.2471, 0.0898], ["Si", 0.9995, 0.5046, 0.0909], ["Si", 0.2468, 0.7499, 0.0866], ["Si", 0.5013, 0.0036, 0.0896], ["Si", 0.7468, 0.2497, 0.0882], ["Si", 0.4998, 0.5043, 0.0891], ["Si", 0.7472, 0.7509, 0.0892], ["Si", 0.1251, 0.3774, 0.0473], ["Si", 0.3821, 0.1292, 0.0417], ["Si", 0.124, 0.8776, 0.0372], ["Si", 0.3763, 0.625, 0.0401], ["Si", 0.6225, 0.381, 0.042], ["Si", 0.8778, 0.125, 0.0426], ["Si", 0.627, 0.8826, 0.0429], ["Si", 0.8758, 0.628, 0.0437], ["Si", 0.9821, 0.2779, 0.0005], ["Si", 0.2739, 0.993, 0.9934], ["Si", 0.9728, 0.766, 0.9924], ["Si", 0.267, 0.4705, 0.9982], ["Si", 0.4832, 0.2773, 0.9933], ["Si", 0.7756, 0.9824, 0.9951], ["Si", 0.4774, 0.7849, 0.9978], ["Si", 0.7739, 0.4826, 0.9979], ["Zr", 0.2823, 0.3674, 0.7065], ["O", 0.2168, 0.0506, 0.5591], ["Zr", 0.547, 0.3126, 0.7944], ["O", 0.7141, 0.0204, 0.617], ["O", 0.4208, 0.1612, 0.7826], ["O", 0.8297, 0.2408, 0.6882], ["Zr", 0.3729, 0.3692, 0.552], ["Zr", 0.0718, 0.5611, 0.9065], ["O", 0.5456, 0.9669, 0.7007], ["O", 0.5436, 0.7467, 0.9513], ["O", 0.7298, 0.0483, 0.9498], ["O", 0.9871, 0.6849, 0.6551], ["O", 0.2939, 0.7605, 0.6811], ["O", 0.5213, 0.7472, 0.6715], ["O", 0.9881, 0.8784, 0.8532], ["Zr", 0.8277, 0.5995, 0.632], ["O", 0.1718, 0.7036, 0.7804], ["O", 0.8967, 0.0474, 0.5693], ["Zr", 0.88, 0.866, 0.5611], ["O", 0.1679, 0.2193, 0.7528], ["O", 0.6586, 0.4184, 0.7541], ["Zr", 0.3598, 0.5208, 0.8726], ["O", 0.2173, 0.4539, 0.7604], ["O", 0.6924, 0.7126, 0.7785], ["O", 0.8222, 0.9363, 0.7963], ["O", 0.3184, 0.1777, 0.8602], ["O", 0.4431, 0.7216, 0.7603], ["Zr", 0.6009, 0.8762, 0.6305], ["O", 0.6249, 0.639, 0.4739], ["Zr", 0.9107, 0.8148, 0.7022], ["O", 0.4802, 0.006, 0.6071], ["Ti", 0.6114, 0.1627, 0.6025], ["O", 0.7315, 0.5409, 0.9505], ["O", 0.7491, 0.2505, 0.5072], ["O", 0.2949, 0.2962, 0.4965], ["Zr", 0.6641, 0.3182, 0.6943], ["O", 0.4634, 0.3157, 0.7243], ["O", 0.7191, 0.7337, 0.8678], ["Zr", 0.8378, 0.3709, 0.5483], ["O", 0.5982, 0.1021, 0.4655], ["O", 0.0886, 0.1785, 0.8554], ["O", 0.1014, 0.9912, 0.7872], ["Zr", 0.1627, 0.0292, 0.7247], ["Zr", 0.7766, 0.5634, 0.7424], ["O", 0.7594, 0.7664, 0.6015], ["O", 0.0138, 0.647, 0.843], ["O", 0.9423, 0.4688, 0.6016], ["O", 0.553, 0.9233, 0.7953], ["O", 0.3183, 0.8876, 0.8428], ["O", 0.556, 0.2013, 0.6583], ["O", 0.6697, 0.3171, 0.8445], ["O", 0.4942, 0.6456, 0.8491], ["O", 0.2724, 0.2776, 0.5995], ["Zr", 0.4152, 0.0356, 0.8348], ["O", 0.3441, 0.9771, 0.7366], ["O", 0.875, 0.4569, 0.4892], ["O", 0.0064, 0.6943, 0.9461], ["O", 0.5677, 0.0684, 0.8678], ["Zr", 0.0977, 0.3604, 0.6082], ["O", 0.8711, 0.8726, 0.9799], ["O", 0.1128, 0.3546, 0.6752], ["Ti", 0.4151, 0.828, 0.7155], ["O", 0.2826, 0.7354, 0.5045], ["Zr", 0.8718, 0.3504, 0.8402], ["Zr", 0.0545, 0.1178, 0.5442], ["O", 0.7497, 0.2571, 0.5987], ["O", 0.7255, 0.4786, 0.6708], ["O", 0.372, 0.883, 0.9816], ["Zr", 0.2189, 0.3002, 0.8138], ["O", 0.4629, 0.5168, 0.5861], ["O", 0.5179, 0.752, 0.585], ["O", 0.8432, 0.1669, 0.8702], ["O", 0.9394, 0.4693, 0.7287], ["O", 0.2401, 0.0621, 0.9464], ["O", 0.6332, 0.1685, 0.7475], ["O", 0.5537, 0.2427, 0.9473], ["O", 0.1984, 0.5182, 0.9538], ["O", 0.1214, 0.1354, 0.47], ["O", 0.9568, 0.9135, 0.6349], ["O", 0.2091, 0.3931, 0.8775], ["O", 0.8998, 0.1994, 0.7838], ["Zr", 0.6154, 0.6296, 0.9111], ["O", 0.481, 0.4887, 0.5035], ["Zr", 0.6755, 0.1668, 0.9034], ["O", 0.2269, 0.6535, 0.8757], ["O", 0.0401, 0.1811, 0.6126], ["Zr", 0.1856, 0.2105, 0.9113], ["Zr", 0.3933, 0.6461, 0.6349], ["O", 0.8386, 0.5206, 0.8071], ["Zr", 0.6903, 0.9954, 0.7537], ["O", 0.0741, 0.5974, 0.4856], ["Ti", 0.5489, 0.7515, 0.8054], ["Zr", 0.9596, 0.0555, 0.8274], ["Zr", 0.3136, 0.094, 0.6126], ["Zr", 0.5816, 0.6127, 0.5488], ["O", 0.3167, 0.1674, 0.6841], ["O", 0.9243, 0.7032, 0.7592], ["O", 0.339, 0.4967, 0.666], ["O", 0.0424, 0.3814, 0.8061], ["Zr", 0.9869, 0.2789, 0.7309], ["O", 0.8737, 0.3744, 0.9849], ["O", 0.0122, 0.2997, 0.542], ["O", 0.3974, 0.3992, 0.8195], ["O", 0.0146, 0.1115, 0.697], ["O", 0.2497, 0.7133, 0.5999], ["O", 0.4823, 0.501, 0.9171], ["O", 0.4073, 0.9058, 0.4653], ["Ti", 0.4505, 0.1251, 0.719], ["Zr", 0.0527, 0.5594, 0.7794], ["O", 0.0884, 0.861, 0.7076], ["O", 0.7977, 0.9627, 0.7007], ["Zr", 0.8916, 0.0923, 0.6422], ["O", 0.9442, 0.4354, 0.8909], ["O", 0.2054, 0.4796, 0.5638], ["Zr", 0.1598, 0.6491, 0.5415], ["O", 0.4953, 0.234, 0.5654], ["O", 0.7803, 0.7971, 0.5056], ["O", 0.7304, 0.5298, 0.5694], ["O", 0.0534, 0.2418, 0.9547], ["O", 0.032, 0.7675, 0.5674], ["Zr", 0.8554, 0.7528, 0.8262], ["O", 0.9899, 0.9676, 0.5008], ["Zr", 0.1594, 0.797, 0.8343], ["O", 0.2117, 0.9795, 0.6481], ["O", 0.7713, 0.6944, 0.6899], ["O", 0.3546, 0.354, 0.9797], ["Zr", 0.1307, 0.8138, 0.6406]]}, "structure_after_r2scan": {"lattice_angstrom": [[10.88, 0.0, 0.0], [0.0, 10.88, 0.0], [0.0, 0.0, 29.957]], "sites_fractional": [["Si", 0.0238, 0.0134, 0.4525], ["Si", 0.2229, 0.2339, 0.4549], ["Si", 0.9778, 0.5063, 0.4585], ["Si", 0.3068, 0.7911, 0.4575], ["Si", 0.4974, 0.0027, 0.4432], ["Si", 0.7042, 0.2009, 0.4604], ["Si", 0.5205, 0.5192, 0.4536], ["Si", 0.728, 0.736, 0.4568], ["Si", 0.1101, 0.3781, 0.4133], ["Si", 0.3641, 0.1326, 0.4064], ["Si", 0.1397, 0.8732, 0.412], ["Si", 0.3791, 0.6301, 0.4101], ["Si", 0.626, 0.3657, 0.4134], ["Si", 0.8672, 0.1192, 0.413], ["Si", 0.6275, 0.8709, 0.4062], ["Si", 0.869, 0.6303, 0.4097], ["Si", 0.9941, 0.2484, 0.3655], ["Si", 0.2489, 0.9996, 0.362], ["Si", 0.0027, 0.7525, 0.3654], ["Si", 0.2458, 0.4994, 0.3665], ["Si", 0.4983, 0.2539, 0.3635], ["Si", 0.7529, 0.9981, 0.3629], ["Si", 0.5011, 0.7476, 0.3617], ["Si", 0.7483, 0.4967, 0.3649], ["Si", 0.125, 0.125, 0.3178], ["Si", 0.375, 0.375, 0.3178], ["Si", 0.125, 0.625, 0.3178], ["Si", 0.375, 0.875, 0.3178], ["Si", 0.625, 0.125, 0.3178], ["Si", 0.875, 0.375, 0.3178], ["Si", 0.625, 0.625, 0.3178], ["Si", 0.875, 0.875, 0.3178], ["Si", 0.0, 0.0, 0.2724], ["Si", 0.25, 0.25, 0.2724], ["Si", 0.0, 0.5, 0.2724], ["Si", 0.25, 0.75, 0.2724], ["Si", 0.5, 0.0, 0.2724], ["Si", 0.75, 0.25, 0.2724], ["Si", 0.5, 0.5, 0.2724], ["Si", 0.75, 0.75, 0.2724], ["Si", 0.125, 0.375, 0.227], ["Si", 0.375, 0.125, 0.227], ["Si", 0.125, 0.875, 0.227], ["Si", 0.375, 0.625, 0.227], ["Si", 0.625, 0.375, 0.227], ["Si", 0.875, 0.125, 0.227], ["Si", 0.625, 0.875, 0.227], ["Si", 0.875, 0.625, 0.227], ["Si", 0.0, 0.25, 0.1816], ["Si", 0.25, 0.0, 0.1816], ["Si", 0.0, 0.75, 0.1816], ["Si", 0.25, 0.5, 0.1816], ["Si", 0.5, 0.25, 0.1816], ["Si", 0.75, 0.0, 0.1816], ["Si", 0.5, 0.75, 0.1816], ["Si", 0.75, 0.5, 0.1816], ["Si", 0.125, 0.125, 0.1362], ["Si", 0.375, 0.375, 0.1362], ["Si", 0.125, 0.625, 0.1362], ["Si", 0.375, 0.875, 0.1362], ["Si", 0.625, 0.125, 0.1362], ["Si", 0.875, 0.375, 0.1362], ["Si", 0.625, 0.625, 0.1362], ["Si", 0.875, 0.875, 0.1362], ["Si", 0.004, 0.9974, 0.089], ["Si", 0.253, 0.2461, 0.0907], ["Si", 0.0003, 0.5032, 0.0918], ["Si", 0.2477, 0.7489, 0.0876], ["Si", 0.5021, 0.0019, 0.0906], ["Si", 0.7484, 0.2481, 0.0894], ["Si", 0.5, 0.503, 0.0899], ["Si", 0.748, 0.7499, 0.0904], ["Si", 0.1258, 0.3759, 0.0488], ["Si", 0.3821, 0.1262, 0.0434], ["Si", 0.1245, 0.8745, 0.0387], ["Si", 0.376, 0.6236, 0.0414], ["Si", 0.6235, 0.3779, 0.0441], ["Si", 0.8778, 0.1224, 0.0441], ["Si", 0.6276, 0.8798, 0.0447], ["Si", 0.8754, 0.6258, 0.0457], ["Si", 0.9829, 0.2752, 0.0034], ["Si", 0.2744, 0.9891, 0.9967], ["Si", 0.9736, 0.7611, 0.9957], ["Si", 0.2678, 0.4683, 0.0006], ["Si", 0.4853, 0.2729, 0.9968], ["Si", 0.7763, 0.9775, 0.9981], ["Si", 0.4789, 0.7818, 0.0006], ["Si", 0.7739, 0.48, 0.0012], ["Zr", 0.2856, 0.3571, 0.7073], ["O", 0.2111, 0.0435, 0.5628], ["Zr", 0.55, 0.3023, 0.796], ["O", 0.7122, 0.019, 0.6228], ["O", 0.427, 0.1494, 0.7842], ["O", 0.8331, 0.2289, 0.6905], ["Zr", 0.3656, 0.3604, 0.5541], ["Zr", 0.0702, 0.5547, 0.909], ["O", 0.549, 0.9557, 0.7043], ["O", 0.5462, 0.7433, 0.9541], ["O", 0.7277, 0.0421, 0.9528], ["O", 0.9899, 0.6733, 0.6572], ["O", 0.2983, 0.7496, 0.6834], ["O", 0.5254, 0.7377, 0.6734], ["O", 0.9861, 0.8675, 0.8565], ["Zr", 0.8282, 0.5924, 0.633], ["O", 0.1727, 0.6858, 0.7825], ["O", 0.896, 0.0313, 0.5731], ["Zr", 0.8806, 0.8531, 0.5574], ["O", 0.1681, 0.2011, 0.7566], ["O", 0.6625, 0.4051, 0.7551], ["Zr", 0.3587, 0.511, 0.8749], ["O", 0.2197, 0.4367, 0.7624], ["O", 0.6921, 0.6957, 0.7811], ["O", 0.8215, 0.9239, 0.7988], ["O", 0.3092, 0.159, 0.8596], ["O", 0.4446, 0.7095, 0.7621], ["Zr", 0.605, 0.8665, 0.6321], ["O", 0.6195, 0.6305, 0.475], ["Zr", 0.9157, 0.8019, 0.704], ["O", 0.4794, 0.9906, 0.6109], ["Ti", 0.6075, 0.1545, 0.6053], ["O", 0.7292, 0.5373, 0.9538], ["O", 0.7446, 0.2425, 0.5101], ["O", 0.2877, 0.285, 0.5], ["Zr", 0.6681, 0.3074, 0.6945], ["O", 0.465, 0.3055, 0.7269], ["O", 0.7192, 0.7234, 0.8698], ["Zr", 0.8335, 0.3658, 0.5493], ["O", 0.5953, 0.0953, 0.4697], ["O", 0.0803, 0.1696, 0.8585], ["O", 0.108, 0.9709, 0.7915], ["Zr", 0.1659, 0.0148, 0.728], ["Zr", 0.7785, 0.5508, 0.7437], ["O", 0.7657, 0.766, 0.6034], ["O", 0.012, 0.6374, 0.8451], ["O", 0.9387, 0.459, 0.6044], ["O", 0.5573, 0.9107, 0.7987], ["O", 0.3211, 0.8692, 0.8443], ["O", 0.5541, 0.1881, 0.6621], ["O", 0.6699, 0.3054, 0.8471], ["O", 0.4943, 0.6354, 0.8516], ["O", 0.268, 0.2712, 0.604], ["Zr", 0.4137, 0.0198, 0.8359], ["O", 0.3479, 0.9648, 0.7403], ["O", 0.873, 0.4512, 0.4917], ["O", 0.0072, 0.686, 0.9497], ["O", 0.557, 0.0562, 0.8732], ["Zr", 0.0933, 0.3499, 0.6106], ["O", 0.8725, 0.8682, 0.983], ["O", 0.1131, 0.3426, 0.678], ["Ti", 0.4194, 0.8169, 0.7175], ["O", 0.2829, 0.7291, 0.5063], ["Zr", 0.8744, 0.3359, 0.8425], ["Zr", 0.0496, 0.1083, 0.5461], ["O", 0.7331, 0.261, 0.6019], ["O", 0.7299, 0.4697, 0.6729], ["O", 0.3739, 0.8803, 0.9848], ["Zr", 0.2205, 0.2882, 0.8156], ["O", 0.4619, 0.5054, 0.5877], ["O", 0.5217, 0.739, 0.5875], ["O", 0.8395, 0.1509, 0.8719], ["O", 0.9418, 0.4568, 0.731], ["O", 0.2382, 0.0575, 0.9498], ["O", 0.6377, 0.1586, 0.7497], ["O", 0.5545, 0.2375, 0.9505], ["O", 0.1991, 0.5099, 0.9551], ["O", 0.1161, 0.1294, 0.4729], ["O", 0.9647, 0.9036, 0.6408], ["O", 0.211, 0.3799, 0.8798], ["O", 0.902, 0.1861, 0.786], ["Zr", 0.6129, 0.6232, 0.9139], ["O", 0.4754, 0.4784, 0.5046], ["Zr", 0.6706, 0.1565, 0.9059], ["O", 0.2247, 0.6415, 0.8775], ["O", 0.0361, 0.1709, 0.6156], ["Zr", 0.1815, 0.2021, 0.9133], ["Zr", 0.3963, 0.637, 0.6363], ["O", 0.841, 0.5049, 0.8088], ["Zr", 0.6922, 0.9854, 0.7555], ["O", 0.0696, 0.5886, 0.4891], ["Ti", 0.5494, 0.7391, 0.8075], ["Zr", 0.9581, 0.043, 0.8305], ["Zr", 0.316, 0.0868, 0.6138], ["Zr", 0.5774, 0.6021, 0.5486], ["O", 0.3183, 0.1567, 0.6873], ["O", 0.9245, 0.6906, 0.7618], ["O", 0.3444, 0.4892, 0.6691], ["O", 0.0441, 0.3681, 0.8083], ["Zr", 0.9899, 0.2658, 0.733], ["O", 0.8755, 0.3736, 0.9887], ["O", 0.0061, 0.29, 0.5456], ["O", 0.4004, 0.3846, 0.823], ["O", 0.0171, 0.0969, 0.7009], ["O", 0.2498, 0.701, 0.6024], ["O", 0.4774, 0.4977, 0.9211], ["O", 0.4067, 0.9023, 0.4694], ["Ti", 0.4535, 0.1156, 0.7208], ["Zr", 0.0515, 0.5453, 0.7819], ["O", 0.0945, 0.8456, 0.7112], ["O", 0.8017, 0.9499, 0.7038], ["Zr", 0.8946, 0.0754, 0.6458], ["O", 0.9459, 0.4236, 0.8927], ["O", 0.203, 0.4705, 0.5669], ["Zr", 0.1606, 0.6413, 0.5426], ["O", 0.4771, 0.2149, 0.5716], ["O", 0.7764, 0.7868, 0.5051], ["O", 0.7275, 0.5257, 0.5715], ["O", 0.0531, 0.2367, 0.9577], ["O", 0.0319, 0.7585, 0.5688], ["Zr", 0.8539, 0.7425, 0.8283], ["O", 0.985, 0.961, 0.5021], ["Zr", 0.1577, 0.7887, 0.834], ["O", 0.2179, 0.9691, 0.651], ["O", 0.7742, 0.6844, 0.6918], ["O", 0.3587, 0.3529, 0.9847], ["Zr", 0.135, 0.8045, 0.6432]]}, "definitions": "The barrier for holes is the channel's valence edge less the insulator's, and that for electrons is the insulator's conduction edge less the channel's. By our own rule, the glass's valence edge passes over one filled level for every 20 anions, which in oxides usually puts it 0.2 to 0.7 eV under the highest, and with nitrogen can put it further. Its conduction edge passes over up to as many empty levels that are spread over fewer than ten atoms.", "run_times": ["r²SCAN and HSE06 on the channel's crystal in our DFT code (8 atoms): 26 s on 16 vCPUs (Intel Xeon).", "melt, quench and vibrations of the glass with PET-MAD, 6 runs (99 atoms): 1,673 to 2,534 s each on 4 vCPUs (AMD EPYC, Intel Xeon).", "r²SCAN relaxation of the glass in our DFT code, 6 runs (99 atoms): 88 to 442 s each on 16 vCPUs (AMD EPYC, Intel Xeon).", "levels of the glass in our DFT code, once with HSE06 and twice with dielectric-dependent PBE0, 6 runs (99 atoms): 208 to 513 s each on 16 vCPUs (AMD EPYC, Intel Xeon).", "melt and quench of the insulator on the channel with PET-MAD, 10 runs (215 atoms): 408 to 1,411 s each on 16 vCPUs (AMD EPYC, Intel Xeon).", "r²SCAN relaxation of the stack in our DFT code, 10 runs (215 atoms): 114 to 451 s each on 16 vCPUs (AMD EPYC, Intel Xeon)."]}